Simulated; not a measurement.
{"formula": "TlCuScBr6", "space_group": "C2", "property": "relaxed structure and formation energy", "method": {"name": "r²SCAN+U+rVV10 (U = 3 eV on Cu)", "program": "our DFT code", "known_error": "On oxides, oxysalts and halides of mono- and divalent Cu in our tests, each left out of the fit of its elements' energies, it missed measured formation enthalpies by 0.02 eV per atom on average. Its competing phases and elements may have used any of our builds. Put on one zero, their energies agreed within 0.13 meV per atom in nine of ten, but about one magnetic run in fifty ended in another state."}, "notes": ["A learned potential took the relaxation's first steps, and DFT finished it. No distortion of lower symmetry was looked for, except any that an order of spins or orbitals brings, so the crystal may be unstable against one.", "The values with spin–orbit coupling rest on a further run, with no atom moved and the spins started along c. All the others leave it out. In our tests on six compounds, our DFT code and VASP differed by 0.01 eV per atom on average in the coupling's effect on the formation energy.", "The hull is built from a list of measured and predicted phases of these elements, in the same method. Most of those were relaxed by a learned potential and then loosely by DFT, which in a few left the potential's cell as it was.", "The energies of the metals with a U, and of O₂, F₂ and Cl₂, each have a shift that is fitted to measured formation enthalpies.", "A label such as Br1 counts that element's sites, in the structure's order.", "Our list of phases has no other structure of this formula, so none was compared.", "Its gap is called direct or indirect in the zone of the magnetic cell, which is twice as large as the crystal's primitive cell and folds its bands.", "In our tests on five chlorides and bromides, the gap in r²SCAN with a U was up to 1.5 eV too narrow.", "r²SCAN+U+rVV10 can choose the wrong magnetic order, or give one to a crystal that really has none.", "Where Cu is beyond divalent, the gap and the moments can be false: r²SCAN with a U gave both to LaCuO₃, whose films are paramagnetic metals (Wang et al., arXiv:2504.07369, 2025).", "With a U, an order of the d orbitals can distort a crystal far more than it really does."], "caution": "Some of these results are doubtful; see the notes after them.", "values": {"formation_energy_eV_per_atom": -1.19, "energy_above_hull_meV_per_atom": 49, "band_gap_eV": 0.78, "gap_is_direct": false, "least_direct_gap_eV": 0.88, "density_g_per_cm3": 4.73, "volume_Å3_per_atom": 30.92, "magnetic_order": "antiferromagnetic", "kind_of_order_is_decided_in_this_method": true, "net_moment_μB_per_formula_unit": 0.0, "formation_energy_with_spin_orbit_eV_per_atom": -1.168, "band_gap_with_spin_orbit_eV": 0.73, "dimensions_of_bonding": 3, "is_polar": true, "nearest_neighbours_Å": {"Cu–Br": 2.44, "Sc–Br": 2.57, "Tl–Br": 3.2}, "neighbours": {"Tl": "6 Br (2 at 3.20, 2 at 3.22 and 2 at 3.27 Å) [TlBr₆ octahedron, angles 80 to 111°]", "Cu": "6 Br (2 at 2.44, 2 at 2.45 and 2 at 3.03 Å) [CuBr₆ octahedron, uneven bonds, angles 81 to 101°]", "Sc": "6 Br (2 at 2.57, 2 at 2.68 and 2 at 2.70 Å) [ScBr₆ octahedron, angles 77 to 108°]", "Br1": "1 Cu at 2.44 Å, 1 Sc at 2.70 Å (Cu–Br–Sc 98°) and 1 Tl at 3.20 Å", "Br2": "1 Sc at 2.57 Å, 1 Cu at 3.03 Å and 1 Tl at 3.22 Å", "Br3": "1 Cu at 2.45 Å, 1 Sc at 2.68 Å (Cu–Br–Sc 101°) and 1 Tl at 3.27 Å"}, "shortest_distances_of_other_pairs_Å": {"Cu–Sc": 3.88}, "lowest_mixture_of_other_formulas": [{"formula": "Tl3ScBr6", "space_group": "P4_2/m", "share_of_atoms": 0.37, "formation_energy_eV_per_atom": -1.377, "structure_is_by_analogy": true}, {"formula": "CuBr2", "space_group": "C2/m", "share_of_atoms": 0.333, "formation_energy_eV_per_atom": -0.451, "structure_is_from": "the Materials Project"}, {"formula": "ScBr3", "space_group": "R-3", "share_of_atoms": 0.296, "formation_energy_eV_per_atom": -1.954, "structure_is_by_analogy": true}], "energy_above_that_mixture_meV_per_atom": 49}, "structure": {"cell": {"a": 7.166, "b": 11.219, "c": 6.961, "beta": 95.92}, "sites": [["Tl", "2a", 0, 0, 0], ["Cu", "2b", 0, 0.3155, 0.5], ["Sc", "2b", 0, 0.6613, 0.5], ["Br", "4c", 0.1165, 0.4727, 0.7231], ["Br", "4c", 0.1814, 0.7962, 0.7523], ["Br", "4c", 0.1903, 0.165, 0.6859]], "relaxed_in": "r²SCAN+U+rVV10 (U = 3 eV on Cu)", "before_relaxation": {"source": "a calculated one from the Alexandria database", "space_group": "P312", "cell": {"a": 6.883, "c": 7.258}, "sites": [["Tl", "1a", 0, 0, 0], ["Cu", "1d", "1/3", "2/3", 0.5], ["Sc", "1f", "2/3", "1/3", 0.5], ["Br", "6l", 0.0053, 0.3776, 0.291]]}}, "notes_on_the_results": {"notes": ["The crystal's relaxation began in space group P312 with 9 atoms in the primitive cell, and didn't keep that symmetry.", "Through its 6 Br, Tl shares corners with 6 Cu and 6 Sc. Through its 6 Br, Cu shares edges with 3 Sc, and corners with 6 Tl. Through its 6 Br, Sc shares edges with 3 Cu, and corners with 6 Tl.", "The formation energy is relative to hcp Tl, Cu's fitted energy, hcp Sc (ferromagnetic in r²SCAN+rVV10, unlike the real metal; the moments lower that metal by about 40 meV per Sc atom) and solid Br₂.", "Occupations of the d shells' natural orbitals, out of 1 for each spin, with U = 3 eV on Cu: Cu, majority 1.00 × 3, 0.99 × 2 and minority 1.00 × 3, 0.99, 0.57.", "The electrons with a U may settle in several states, and this is the lowest that a search found in this cell. The orbitals with a U have less symmetry than the starting structure, and the atoms were free to follow."]}, "run_times": {"relaxation_and_ground_state": ["The learned potential PET-MAD, first guess at the structure, which DFT may not use (9 atoms): 15 s on 4 vCPUs (AMD EPYC).", "Our DFT code, r²SCAN+U+rVV10 single point (9 atoms, 4×4×4 k-mesh, spin-polarised): 89 s on 4 vCPUs (Intel Xeon).", "Our DFT code, r²SCAN+U+rVV10 search for the lowest filling of the orbitals, 3 runs (spin-polarised, light settings): from 37 s to 2.3 min (both of those: 9 atoms, 12 k-points) on 4 vCPUs (Intel Xeon), summing to 3.6 min.", "Our DFT code, r²SCAN+U+rVV10 single point, 11 runs: from 17 s (9 atoms, 72 k-points, light settings) to 65 s (9 atoms, 4×4×4 k-mesh, spin-polarised) on 4 vCPUs (Intel Xeon), summing to 7.7 min.", "Our DFT code, r²SCAN+U+rVV10 single point, 10 runs (spin-polarised): from 11 s (9 atoms, 96 k-points, light settings) to 41 s (9 atoms, 192 k-points) on 16 vCPUs, summing to 3.3 min.", "Our DFT code, r²SCAN+U+rVV10 relaxation, 6 runs (spin-polarised): from 20 s (9 atoms, 144 k-points, 2 steps) to 2.0 min (9 atoms, 81 k-points, 9 steps) on 16 vCPUs (Intel Xeon), summing to 4.8 min.", "Our DFT code, r²SCAN+U+rVV10 single point with band energies, 3 runs (18 atoms, spin-polarised): from 21 s (24 k-points, bands at 11 k-points) to 83 s (98 k-points, bands at 94 k-points) on 16 vCPUs (Intel Xeon), summing to 2.5 min.", "Our DFT code, r²SCAN+U+rVV10+SOC single point with band energies (18 atoms, 24 k-points, bands at 11 k-points): 57 s on 16 vCPUs (Intel Xeon).", "Together these used 3.9 vCPU-hours."]}}